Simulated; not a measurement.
{"formula": "AlN", "crystal": "AlN", "space_group": "P6_3mc", "property": "how much a point defect lowers the lattice thermal conductivity", "of": {"defect": "Ta on Al's site", "site": "2b (0.3333, 0.6667, 0.0017)", "charge": 1, "unpaired_electrons": 1, "guest's_distance_from_that_site_in_r²SCAN_Å": 0.19, "masses_amu": {"Ta": 180.9, "Al": 27.0}, "1e20_per_cm3_as_percent_of_the_atoms": 0.1}, "series": ["Defects on Al's site in AlN, at a charge of +1, as scatterers of heat", "Ta on Al's site in AlN, at each charge, as a scatterer of heat", "Ta on Al's site in different crystals, at a charge of +1, as a scatterer of heat"], "method": {"programs": "VASP 6.6.1 for the forces, phono3py 4.13 for three-phonon scattering and the Boltzmann equation, FourPhonon 1.3 for four-phonon scattering, and our own scripts for the sum over the three lowest branches, isotope scattering (by Tamura's formula), relaxations, force constants and T-matrix", "steps": ["The defect's spin and starting structure were taken from a separate search of ours in VASP, among several structures. By that search's energies in r²SCAN, set against HSE06's band edges, this is its stable charge for Fermi levels from 3.44 to 4.12 eV above the valence-band top, in a gap of 5.6 eV.", "It was relaxed in r²SCAN in supercells of 72 and 192 sites, and from r²SCAN's structure in HSE06 and in PBEsol in 72, each at that method's own lattice constants, in a uniform background charge, with its spin held. Since one k-point can distort a defect in the small supercell, r²SCAN relaxed it there with 3 symmetric ones, and the force that one alone then leaves was taken out of the other two methods' relaxations. Its distances and stretching constants are given for the large supercell in r²SCAN, and for the small one in the other two. ", "In each of those, force constants were calculated for the guest and its first neighbours, and for any far-moved or spin-bearing atoms and their neighbours, by moves of ±0.02 Å, with symmetry used for equivalent atoms. In r²SCAN's small supercell that was done for the nearest 18 atoms, out to about the second neighbours, and every method takes the outer ones' part from there. HSE06 and PBEsol take the change from the small supercell to the large one from r²SCAN. Further out, to about 9 Å, the change in the force constants comes from the defect's strain and the pure crystal's third-order constants.", "Each phonon's rate of scattering is the T-matrix's, which holds to all orders for one defect in an endless crystal (after Mingo and others, 2010). It's averaged over the defect's orientations, multiplied by the concentration, and added to the phonon's other rates. A rate that is given for a frequency is a weighted mean over the phonons within about 12% of it, each scaled to it as the fourth power (or within about 20% and as the square, for the pure crystal's). So near a sharp resonance it can be far from the rate at that very frequency. Mass and bonds interfere, so their separate parts don't add up to the whole. A resonance here is a frequency at which one scattering channel's phase shift rises through an odd multiple of π/2, where that channel scatters as strongly as it can. It may be sharp or very broad, and is counted only if the shift goes on by at least 0.1π before it falls back. The shifts are found with the crystal's spectrum smoothed over about 0.2% of its highest frequency, so a resonance that needs a sharper feature of that spectrum, such as a flat band's edge, isn't counted. In 200 tests on coarser grids of frequencies and wavevectors, 96% gave the same result within 3%. In the others the lowest resonance moved by up to 60%, or was found on only one grid.", "The pure crystal was relaxed in each method, at 0 K and with no thermal expansion. HSE06's was relaxed in r²SCAN with the hybrid's change in the forces and stress added, as found in a supercell of 72 atoms.", "Its harmonic force constants come from moving each atom by ±0.02 Å, in r²SCAN in a supercell of 192 atoms. HSE06's and PBEsol's are those, plus the method's own difference from r²SCAN in 72 atoms. Each supercell has one k-point, away from Γ, and a cutoff of 420 eV. The dipoles' long-range part has VASP's Born charges in PBEsol, and the electronic permittivity in r²SCAN from our DFT code. It's multiplied by 1.01 in HSE06 and 0.92 in PBEsol, as fitted to their distant force constants.", "Its third- and fourth-order constants were fitted to the forces in small, randomly shaken supercells, in r²SCAN and in PBEsol. HSE06 has no fit of its own. It takes r²SCAN's, with the third order multiplied by 0.99, the ratio of the two methods' cubic forces in one shaken supercell.", "The conductivity is the lattice's alone, with three-phonon, four-phonon and natural isotope scattering, and is a mean over directions unless one is named. Relaxation times were summed over a mesh of 10,625 wavevectors, except in the three lowest branches, which our own script summed over 6,000 distinct ones that crowd towards Γ. There the three- and four-phonon rates are interpolated, with the three-phonon ones near Γ calculated on meshes two and four times as fine. For longer waves than were calculated, both are taken to fall as the square of the frequency. What the full solution of the Boltzmann equation adds to the relaxation times' result was taken from a mesh of 2,025 wavevectors, and the tunnelling between branches was added."], "known_error": "This method missed our pass mark against measurements at 300 K. For 11 impurities that give few free carriers, r²SCAN's added thermal resistivity is typically off by a factor of 1.6, either way, where the mark was 1.5. The worst three are off by 2.5 to 3, and the conductivity itself typically by 22%. Of 21 pairs of their samples that differ clearly, 15 are in the right order. A twelfth impurity gave no result. It's much worse for dopants that give free carriers. For five in Si, 3C-SiC and GaN, the measured added resistivity is typically four times r²SCAN's, and can be far more, probably because the carriers' own scattering is left out. So these values aren't those of a crystal with that many free carriers. The change in the force constants is cut off beyond the nearest atoms, in every method alike. Against r²SCAN's own forces for a frozen sound wave, on ten dopants, that put the bonds' part of the scattering off by about 10% in the middle of the acoustic band, and by a typical factor of 1.5 (2.7 at worst) at the lowest frequencies tested, either way. Against published calculations of 12 defects, r²SCAN's added resistivity is within 40% for nine. For three shallow dopants it's about two to four times smaller than theirs, which we haven't explained."}, "results": {"r²SCAN": {"mean_conductivity_at_300_K_without_free_carriers_W_per_m_K": {"pure": 339, "1e17 per cm³": 334, "1e18 per cm³": 308, "1e19 per cm³": 230, "1e20 per cm³": 100, "1e21 per cm³": 24.4}, "defects_per_cm3_that_lower_it_by": {"a tenth": 1.2e+18, "half": 3e+19}, "with_1e20_defects_per_cm3": {"fall_at_300_K_percent": 70, "added_thermal_resistivity_at_300_K_m_K_per_kW": 7.0, "conductivity_at_300_K_with_part_of_the_scattering_W_per_m_K": {"the change of mass alone": 119, "the change of the bonds alone": 154}, "other_conductivities_W_per_m_K": {"across c, at 300 K": {"pure": 347, "with_defects": 98.9}, "along c, at 300 K": {"pure": 324, "with_defects": 104}, "at 200 K": {"pure": 724, "with_defects": 120}, "at 400 K": {"pure": 219, "with_defects": 85.1}, "at 600 K": {"pure": 129, "with_defects": 64.6}, "with boundaries that limit free paths to 20 nm, at 300 K": {"pure": 36.8, "with_defects": 28.1}, "with boundaries that limit free paths to 100 nm, at 300 K": {"pure": 103, "with_defects": 55.0}, "with boundaries that limit free paths to 1000 nm, at 300 K": {"pure": 227, "with_defects": 76.6}}, "below_which_half_of_the_heat_is_carried_by_relaxation_times_at_300_K": {"frequency_THz": {"pure": 5.4}, "free_path_nm": {"pure": 280}}, "mean_scattering_rates_of_phonons_at_300_K_per_ns": {"2 THz": {"by_the_defects": 40, "by_their_mass_alone": 6.8, "by_their_bonds_alone": 1.3, "in_the_pure_crystal": 3.2}, "3 THz": {"by_the_defects": 220, "by_their_mass_alone": 110, "by_their_bonds_alone": 9.3, "in_the_pure_crystal": 7.0}, "4 THz": {"by_the_defects": 190, "by_their_mass_alone": 560, "by_their_bonds_alone": 69, "in_the_pure_crystal": 13}, "6 THz": {"by_the_defects": 85, "by_their_mass_alone": 90, "by_their_bonds_alone": 130, "in_the_pure_crystal": 32}, "8 THz": {"by_the_defects": 97, "by_their_mass_alone": 56, "by_their_bonds_alone": 84, "in_the_pure_crystal": 63}, "12 THz": {"by_the_defects": 100, "by_their_mass_alone": 76, "by_their_bonds_alone": 65, "in_the_pure_crystal": 150}}}, "lowest_resonance": {"frequency_THz": 2.5}, "the_guest's_neighbours": [{"to": "2 N", "distance_Å": 1.97, "stretching_constant_eV_per_Å2": 12.5}, {"to": "1 N", "distance_Å": 2.03, "stretching_constant_eV_per_Å2": 14.8}, {"to": "1 N", "distance_Å": 2.08, "stretching_constant_eV_per_Å2": 10.9}], "Al's_neighbours_in_the_pure_crystal": [{"to": "3 N", "distance_Å": 1.89, "stretching_constant_eV_per_Å2": 9.0}, {"to": "1 N", "distance_Å": 1.9, "stretching_constant_eV_per_Å2": 8.2}], "principal_stiffnesses_against_moving_that_atom_alone_eV_per_Å2": {"Ta": [20.0, 22.8, 32.0], "Al in the pure crystal": [20.8, 23.0, 23.0]}}, "HSE06": {"mean_conductivity_at_300_K_without_free_carriers_W_per_m_K": {"pure": 334, "1e17 per cm³": 330, "1e18 per cm³": 304, "1e19 per cm³": 227, "1e20 per cm³": 99.5, "1e21 per cm³": 24.1}, "defects_per_cm3_that_lower_it_by": {"a tenth": 1.2e+18, "half": 3e+19}, "with_1e20_defects_per_cm3": {"fall_at_300_K_percent": 70, "added_thermal_resistivity_at_300_K_m_K_per_kW": 7.1, "conductivity_at_300_K_with_part_of_the_scattering_W_per_m_K": {"the change of mass alone": 118, "the change of the bonds alone": 152}, "other_conductivities_W_per_m_K": {"across c, at 300 K": {"pure": 342, "with_defects": 97.9}, "along c, at 300 K": {"pure": 320, "with_defects": 103}, "at 200 K": {"pure": 712, "with_defects": 119}, "at 400 K": {"pure": 216, "with_defects": 84.3}, "at 600 K": {"pure": 127, "with_defects": 63.9}, "with boundaries that limit free paths to 20 nm, at 300 K": {"pure": 36.8, "with_defects": 28.0}, "with boundaries that limit free paths to 100 nm, at 300 K": {"pure": 102, "with_defects": 54.5}, "with boundaries that limit free paths to 1000 nm, at 300 K": {"pure": 224, "with_defects": 75.8}}, "below_which_half_of_the_heat_is_carried_by_relaxation_times_at_300_K": {"frequency_THz": {"pure": 5.3}, "free_path_nm": {"pure": 280}}, "mean_scattering_rates_of_phonons_at_300_K_per_ns": {"2 THz": {"by_the_defects": 39, "by_their_mass_alone": 7.0, "by_their_bonds_alone": 1.4, "in_the_pure_crystal": 3.3}, "3 THz": {"by_the_defects": 270, "by_their_mass_alone": 120, "by_their_bonds_alone": 10, "in_the_pure_crystal": 7.1}, "4 THz": {"by_the_defects": 190, "by_their_mass_alone": 540, "by_their_bonds_alone": 77, "in_the_pure_crystal": 14}, "6 THz": {"by_the_defects": 85, "by_their_mass_alone": 88, "by_their_bonds_alone": 140, "in_the_pure_crystal": 32}, "8 THz": {"by_the_defects": 97, "by_their_mass_alone": 58, "by_their_bonds_alone": 83, "in_the_pure_crystal": 65}, "12 THz": {"by_the_defects": 100, "by_their_mass_alone": 76, "by_their_bonds_alone": 64, "in_the_pure_crystal": 150}}}, "lowest_resonance": {"frequency_THz": 2.4}, "the_guest's_neighbours": [{"to": "2 N", "distance_Å": 1.96, "stretching_constant_eV_per_Å2": 13.5}, {"to": "1 N", "distance_Å": 2.02, "stretching_constant_eV_per_Å2": 15.0}, {"to": "1 N", "distance_Å": 2.08, "stretching_constant_eV_per_Å2": 10.9}], "Al's_neighbours_in_the_pure_crystal": [{"to": "3 N", "distance_Å": 1.89, "stretching_constant_eV_per_Å2": 8.8}, {"to": "1 N", "distance_Å": 1.9, "stretching_constant_eV_per_Å2": 7.9}], "principal_stiffnesses_against_moving_that_atom_alone_eV_per_Å2": {"Ta": [21.1, 23.7, 32.3], "Al in the pure crystal": [20.6, 22.8, 22.8]}}, "PBEsol": {"mean_conductivity_at_300_K_without_free_carriers_W_per_m_K": {"pure": 308, "1e17 per cm³": 304, "1e18 per cm³": 282, "1e19 per cm³": 211, "1e20 per cm³": 93.0, "1e21 per cm³": 22.8}, "defects_per_cm3_that_lower_it_by": {"a tenth": 1.2e+18, "half": 3.1e+19}, "with_1e20_defects_per_cm3": {"fall_at_300_K_percent": 70, "added_thermal_resistivity_at_300_K_m_K_per_kW": 7.5, "conductivity_at_300_K_with_part_of_the_scattering_W_per_m_K": {"the change of mass alone": 110, "the change of the bonds alone": 149}, "other_conductivities_W_per_m_K": {"across c, at 300 K": {"pure": 314, "with_defects": 91.1}, "along c, at 300 K": {"pure": 297, "with_defects": 96.6}, "at 200 K": {"pure": 644, "with_defects": 111}, "at 400 K": {"pure": 201, "with_defects": 78.7}, "at 600 K": {"pure": 118, "with_defects": 59.7}, "with boundaries that limit free paths to 20 nm, at 300 K": {"pure": 35.5, "with_defects": 26.8}, "with boundaries that limit free paths to 100 nm, at 300 K": {"pure": 97.6, "with_defects": 51.6}, "with boundaries that limit free paths to 1000 nm, at 300 K": {"pure": 211, "with_defects": 71.5}}, "below_which_half_of_the_heat_is_carried_by_relaxation_times_at_300_K": {"frequency_THz": {"pure": 5.2}, "free_path_nm": {"pure": 260}}, "mean_scattering_rates_of_phonons_at_300_K_per_ns": {"2 THz": {"by_the_defects": 33, "by_their_mass_alone": 8.6, "by_their_bonds_alone": 1.2, "in_the_pure_crystal": 3.7}, "3 THz": {"by_the_defects": 340, "by_their_mass_alone": 170, "by_their_bonds_alone": 8.2, "in_the_pure_crystal": 7.8}, "4 THz": {"by_the_defects": 150, "by_their_mass_alone": 430, "by_their_bonds_alone": 50, "in_the_pure_crystal": 15}, "6 THz": {"by_the_defects": 91, "by_their_mass_alone": 73, "by_their_bonds_alone": 140, "in_the_pure_crystal": 36}, "8 THz": {"by_the_defects": 100, "by_their_mass_alone": 65, "by_their_bonds_alone": 81, "in_the_pure_crystal": 70}, "12 THz": {"by_the_defects": 110, "by_their_mass_alone": 72, "by_their_bonds_alone": 67, "in_the_pure_crystal": 180}}}, "lowest_resonance": {"frequency_THz": 2.5}, "the_guest's_neighbours": [{"to": "2 N", "distance_Å": 1.96, "stretching_constant_eV_per_Å2": 13.8}, {"to": "1 N", "distance_Å": 2.02, "stretching_constant_eV_per_Å2": 14.6}, {"to": "1 N", "distance_Å": 2.07, "stretching_constant_eV_per_Å2": 10.8}], "Al's_neighbours_in_the_pure_crystal": [{"to": "3 N", "distance_Å": 1.89, "stretching_constant_eV_per_Å2": 8.8}, {"to": "1 N", "distance_Å": 1.9, "stretching_constant_eV_per_Å2": 7.9}], "principal_stiffnesses_against_moving_that_atom_alone_eV_per_Å2": {"Ta": [20.9, 23.3, 31.0], "Al in the pure crystal": [19.6, 21.8, 21.8]}}}, "agreement": "At 300 K, 1e20 of these defects per cm³ lower the mean conductivity by 70% in r²SCAN, 70% in HSE06 and 70% in PBEsol. So the methods agree closely on the added resistivity, whose largest value is 1.07 times the smallest. Beside that of the Al that it replaces, the guest's mean stiffness is 12% higher in r²SCAN, 17% higher in HSE06 and 19% higher in PBEsol. In every method the change of mass alone scatters more than that of the bonds. The lowest resonance is at 2.5 THz in r²SCAN, 2.4 THz in HSE06 and 2.5 THz in PBEsol.", "structure": {"host": {"cell_in_Å": {"r²SCAN": {"a": 3.105, "c": 4.976}, "HSE06": {"a": 3.104, "c": 4.975}, "PBEsol": {"a": 3.113, "c": 4.982}}, "sites_in_r²SCAN": [["Al", "2b", 0.3333, 0.6667, 0.0017], ["N", "2b", 0.3333, 0.6667, 0.3833]], "starting_structure": "a measured one from the Crystallography Open Database"}, "the_guest's_place_in_r²SCAN_as_fractions_of_the_cell": [0.322, 0.645, 0.966], "nearby_atoms_in_r²SCAN_in_Å_from_the_guest_with_x_along_a_and_y_in_the_plane_of_a_and_b": [["Ta", 0.0, 0.0, 0.0], ["N", 1.7, -0.89, -0.45], ["N", -1.7, -0.89, -0.45], ["N", 0.0, 1.98, -0.47], ["N", 0.0, 0.03, 2.08], ["N", 0.0, 0.06, -2.8], ["Al", 1.61, -0.87, -2.37], ["Al", -1.61, -0.87, -2.37], ["Al", 0.0, 1.91, -2.37], ["Al", 1.59, -2.69, 0.19], ["Al", -1.59, -2.69, 0.19], ["Al", 3.19, 0.08, 0.2], ["Al", -3.19, 0.08, 0.2], ["Al", -1.58, 2.79, 0.19], ["Al", 1.58, 2.79, 0.19], ["Al", 1.57, -0.86, 2.69], ["Al", -1.57, -0.86, 2.69], ["Al", 0.0, 1.86, 2.67]]}, "notes": {"on all the methods": ["These values are for this defect alone, spread at random, with no clusters or precipitates. The higher concentrations may be far more than the crystal can dissolve.", "A charged defect comes with free carriers or with other defects that balance its charge, and their own scattering is left out, as is any heat that carriers conduct. For a shallow dopant, the free carriers can scatter more than the dopant does.", "The charge's pull on the ions is included only within the supercell. In 16 tests in r²SCAN, carrying it on to 11 Å by Coulomb's law typically raised the added resistivity by about 10% (from −4 to +21%), so it's probably a little low here, unless other charges screen that pull. The rates at the lowest frequencies typically rose by half, and at most nearly threefold, while some others fell. In 56 more tests it moved the lowest resonance by over 10% in about a tenth, and at most by a factor of two.", "Scattering by the defect's spin, or by its hopping between equivalent distortions, is left out.", "Spin–orbit coupling is left out.", "In r²SCAN, the added resistivity at 1e20 per cm³ changes by 2% without the finest mesh of wavevectors, by relaxation times, and by 3% if the second neighbours' own force constants come from the strain alone.", "In the small supercell, one k-point leaves a force of up to 0.20 eV/Å in r²SCAN on the structure that was relaxed with several. So the defect feels its periodic images strongly there, and the other methods' differences from r²SCAN are less sure.", "The pure crystal's own force constants and scattering rates were calculated once beforehand, in 203 core-hours, which the runs below leave out.", "VASP prints its BRMIX warning once in a charged cell's first, rough run, since that starts from neutral atoms' density. That one is harmless."], "on r²SCAN": ["Left free, it lost some of the symmetry of r²SCAN's structure in the small supercell, but gained under 1 meV by that. The single k-point lacks that symmetry too and is the likely cause, so it was relaxed again with the symmetry held, and that is the structure used."], "on HSE06": ["Force constants that should be equal differ from their mean by up to 1.02 eV/Å², or 4.6% of a host atom's stiffness, so they are rough."], "on PBEsol": ["Force constants that should be equal differ from their mean by up to 1.60 eV/Å², or 7.7% of a host atom's stiffness, so they are rough.", "Its highest filled level lies only 0.29 eV below the lowest empty one of that spin. The force constants are sensitive to that gap, and phonons may also scatter by exciting the electrons, which is left out."]}, "run_times": ["r²SCAN relaxation in VASP, 5 runs (72 to 192 atoms): 292 to 2,172 s each on 32 vCPUs (AMD EPYC).", "r²SCAN relaxation in VASP (72 atoms): 129 s on 16 vCPUs (AMD EPYC).", "r²SCAN force constants in VASP, 5 runs (72 atoms): 535 to 2,917 s each on 16 vCPUs (AMD EPYC).", "the change in the force constants, and the supercell's stability, 7 runs: 1 to 3 s each on 4 vCPUs (AMD EPYC, Intel Xeon).", "r²SCAN force constants in VASP, 4 runs (192 atoms): 1,940 to 3,457 s each on 32 vCPUs (AMD EPYC, Intel Xeon).", "the T-matrix, and the Boltzmann equation in phono3py, 3 runs: 351 to 359 s each on 16 vCPUs (AMD EPYC).", "the scattering's phase shifts, for any resonances, 3 runs: 65 to 80 s each on 16 vCPUs (Intel Xeon).", "HSE06 relaxation in VASP (72 atoms): 925 s on 16 vCPUs (AMD EPYC).", "HSE06 single point, with the orbitals' phases, in VASP (72 atoms): 386 s on 16 vCPUs (AMD EPYC).", "HSE06 force constants in VASP, 3 runs (72 atoms): 1,443 to 5,042 s each on 16 vCPUs (AMD EPYC).", "PBEsol relaxation in VASP (72 atoms): 260 s on 16 vCPUs (Intel Xeon).", "PBEsol force constants in VASP, 2 runs (72 atoms): 186 to 1,051 s each on 16 vCPUs (Intel Xeon)."]}